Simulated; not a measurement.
{"formula": "Rb3SrCa2Cl9", "space_group": "P-3m1", "property": "relaxed structure and formation energy", "method": {"name": "r²SCAN+rVV10", "program": "dft"}, "notes": ["The hull is built from a list of measured and predicted phases of these elements, in the same method. Most of those were relaxed by a learned potential and then loosely by DFT, which in a few left the potential's cell as it was.", "A label such as Rb1 counts that element's sites, in the structure's order.", "The formation energy is relative to bcc Rb, fcc Sr (ferromagnetic in r²SCAN+rVV10, unlike the real metal; the moments lower that metal by about 8 meV per Sr atom), fcc Ca and Cl₂ molecules.", "Our list of phases has no other structure of this formula, so none was compared.", "The gap of a halide in r²SCAN+rVV10 is typically 25 to 35% too narrow, by our tests."], "values": {"formation_energy_eV_per_atom": -2.614, "energy_above_hull_meV_per_atom": 48, "cohesive_energy_eV_per_atom": 3.99, "band_gap_eV": 5.53, "gap_is_direct": false, "least_direct_gap_eV": 5.65, "density_g_per_cm3": 2.58, "volume_Å3_per_atom": 31.89, "magnetic_order": "none", "dimensions_of_bonding": 3, "is_polar": false, "nearest_neighbours_Å": {"Ca–Cl": 2.66, "Sr–Cl": 2.8, "Rb–Cl": 3.71}, "neighbours": {"Rb1": "12 Cl (6 at 3.79 and 6 at 3.82 Å) [RbCl₁₂ cuboctahedron]", "Rb2": "12 Cl (3 at 3.71, 6 at 3.82 and 3 at 4.05 Å) [RbCl₁₂ cuboctahedron]", "Sr": "6 Cl at 2.80 Å [SrCl₆ octahedron]", "Ca": "6 Cl (3 at 2.66 and 3 at 2.68 Å) [CaCl₆ octahedron]", "Cl1": "2 Ca at 2.68 Å (180° apart) and 4 Rb (2 at 3.71 and 2 at 3.82 Å)", "Cl2": "1 Ca at 2.66 Å, 1 Sr at 2.80 Å and 4 Rb (1 at 3.79, 2 at 3.82 and 1 at 4.05 Å)"}, "lowest_mixture_of_other_formulas": [{"formula": "RbCaCl3", "space_group": "Pnma", "share_of_atoms": 0.611, "formation_energy_eV_per_atom": -2.646, "structure_is_from": "Alexandria"}, {"formula": "RbSr2Cl5", "space_group": "P2_1/c", "share_of_atoms": 0.267, "formation_energy_eV_per_atom": -2.795, "structure_is_from": "the Materials Project"}, {"formula": "Rb4CaCl6", "space_group": "R-3c", "share_of_atoms": 0.122, "formation_energy_eV_per_atom": -2.455, "structure_is_from": "Alexandria"}], "energy_above_that_mixture_meV_per_atom": 48}, "structure": {"cell": {"a": 7.641, "c": 9.459}, "sites": [["Rb", "1a", 0, 0, 0], ["Rb", "2d", "1/3", "2/3", 0.3151], ["Sr", "1b", 0, 0, 0.5], ["Ca", "2d", "1/3", "2/3", 0.8388], ["Cl", "3e", 0.5, 0, 0], ["Cl", "6i", 0.1692, 0.8308, 0.6769]], "relaxed_in": "r²SCAN+rVV10", "before_relaxation": {"source": "a calculated one from the Alexandria database", "space_group": "P-3m1", "cell": {"a": 7.771, "c": 9.636}, "sites": [["Rb", "1a", 0, 0, 0], ["Rb", "2d", "1/3", "2/3", 0.3095], ["Sr", "1b", 0, 0, 0.5], ["Ca", "2d", "1/3", "2/3", 0.8375], ["Cl", "3e", 0.5, 0, 0], ["Cl", "6i", 0.1689, 0.8311, 0.6772]]}}, "notes_on_the_results": {"notes": ["DFT reaches this structure both by itself and after a learned potential has taken the relaxation's first steps. No distortion of lower symmetry was looked for, except any that an order of spins or orbitals brings, so the crystal may be unstable against one.", "Through its 6 Cl, Sr shares corners with 6 Ca. Through its 6 Cl, Ca shares corners with 3 Sr and 3 Ca (Ca–Cl–Ca 180°). That count leaves out Rb.", "No moments survive from a start with parallel spins.", "The band gap is indirect, from A to Γ. The least direct gap lies at Γ."], "on_the_method": {"known_error": "On compounds with a large volume per atom in our tests, it missed measured formation enthalpies by 0.06 eV per atom and volumes by 1.7% on average. Its competing phases and elements may have used any of our builds. Put on one zero, their energies agreed within 0.13 meV per atom in nine of ten, but about one magnetic run in fifty ended in another state."}}, "run_times": {"relaxation_and_ground_state": ["The learned potential PET-MAD, first guess at the structure, which DFT may not use (15 atoms): 9 s on 4 vCPUs (AMD EPYC).", "r²SCAN+rVV10 single point, 2 runs (15 atoms, 18 k-points, spin-polarised): 26 to 27 s each on 4 vCPUs (Intel Xeon).", "r²SCAN+rVV10 relaxation, 2 runs (15 atoms, 18 k-points): 24 s (5 steps) and 26 s (7 steps) on 4 vCPUs (Intel Xeon).", "r²SCAN+rVV10 relaxation (15 atoms, 100 k-points, 2 steps): 8 s on 16 vCPUs (Intel Xeon).", "r²SCAN+rVV10 single point with band energies (15 atoms, 18 k-points, bands at 24 k-points): 8 s on 16 vCPUs (Intel Xeon).", "r²SCAN+rVV10 single point with band energies (15 atoms, 18 k-points, bands at 6 k-points): 18 s on 4 vCPUs (Intel Xeon).", "Together these used 13 vCPU-minutes."]}}